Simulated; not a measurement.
{"formula": "Ca3InGa2", "space_group": "P4/mmm", "property": "Bader charges", "method": {"name": "r²SCAN, with Bader's analysis of the density", "program": "our DFT code", "known_error": "In our tests on over 100 crystals, our DFT code's and VASP's mean charges of an element differed by 0.01 e in the median, and by about 0.3 e at most, in perchlorates, where our DFT code's match a calculation with all the electrons."}, "notes": ["A Bader charge is not an oxidation state: in a salt it's usually smaller, and in an alloy it also counts how the atoms share the space.", "Our own script averages the atoms' charges, and gives any maximum of the density on a bond between two like atoms of a non-metal or metalloid to those atoms.", "Electrons between the atoms, as in an electride, count as an atom's unless the density has a maximum there."], "structure": {"cell": {"a": 3.706, "c": 11.167}, "sites": [["Ca", "1a", 0, 0, 0], ["Ca", "2g", 0, 0, 0.3187], ["In", "1d", 0.5, 0.5, 0.5], ["Ga", "2h", 0.5, 0.5, 0.1582]], "relaxed_in": "r²SCAN", "starting_structure": "a calculated one from the Alexandria database"}, "values": {"mean_charges_e": {"Ca": 1.3, "In": -1.22, "Ga": -1.34}, "mean_basin_volumes_Å3": {"Ca": 15.1, "In": 39.4, "Ga": 34.4}}, "ground_state": {"method": "r²SCAN", "program": "our DFT code", "energy_above_hull_meV_per_atom": 42, "magnetic_order": "none"}, "run_times": {"this_property": ["Our DFT code, r²SCAN single point with Bader charges (6 atoms, 588 k-points): 7 s on 4 vCPUs (AMD EPYC)."]}}